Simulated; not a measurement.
{"formula": "Ni2RhIr", "space_group": "I-4m2", "property": "relaxed structure and formation energy", "method": {"name": "r²SCAN", "program": "dft", "known_error": "On magnetic metals in our tests, it missed measured formation enthalpies by 0.08 eV per atom and volumes by 2% on average. Its competing phases and elements may have used any of our builds. Put on one zero, their energies agreed within 0.13 meV per atom in nine of ten, but about one magnetic run in fifty ended in another state."}, "notes": ["A learned potential took the relaxation's first steps, and DFT finished it. No distortion of lower symmetry was looked for, except any that an order of spins or orbitals brings, so the crystal may be unstable against one.", "The values with spin–orbit coupling rest on a further run, with no atom moved and the spins started along c. All the others leave it out.", "The hull is built from a list of measured and predicted phases of these elements, in the same method. Most of those were relaxed by a learned potential and then loosely by DFT, which in a few left the potential's cell as it was.", "In our tests the cohesive energies of 22 transition metals missed by 0.4 eV per atom on average, and a compound carries its elements' errors in proportion.", "The states at the Fermi level are averaged over about 0.1 eV.", "A label such as Ni1 counts that element's sites, in the structure's order.", "The formation energy is relative to ferromagnetic fcc Ni, fcc Rh and fcc Ir."], "caution": "Some of these results are doubtful; see the notes after them.", "values": {"formation_energy_eV_per_atom": 0.009, "energy_above_hull_meV_per_atom": 24, "cohesive_energy_eV_per_atom": 5.46, "band_gap_eV": 0.0, "states_at_fermi_level_per_eV_per_atom": 1.12, "unenhanced_sommerfeld_coefficient_mJ_per_K2_per_mol_of_atoms": 2.64, "density_g_per_cm3": 13.95, "volume_Å3_per_atom": 12.27, "magnetic_order": "antiferromagnetic", "kind_of_order_is_decided_in_this_method": false, "net_moment_μB_per_formula_unit": 0.0, "formation_energy_with_spin_orbit_eV_per_atom": 0.0, "band_gap_with_spin_orbit_eV": 0.0, "states_at_fermi_level_with_spin_orbit_per_eV_per_atom": 1.18, "dimensions_of_bonding": 3, "is_polar": false, "nearest_neighbours_Å": {"Ni–Ir": 2.56, "Ni–Rh": 2.56}, "neighbours": {"Ni1": "4 Rh at 2.56 Å, 4 Ni at 2.60 Å and 4 Ir at 2.60 Å [cuboctahedron]", "Ni2": "4 Ir at 2.56 Å, 4 Ni at 2.60 Å and 4 Rh at 2.60 Å [cuboctahedron]", "Rh": "8 Ni (4 at 2.56 and 4 at 2.60 Å) and 4 Ir at 2.60 Å [cuboctahedron]", "Ir": "8 Ni (4 at 2.56 and 4 at 2.60 Å) and 4 Rh at 2.60 Å [cuboctahedron]"}, "shortest_distances_of_other_pairs_Å": {"Rh–Rh": 3.63, "Ir–Ir": 3.63}, "lowest_mixture_of_other_formulas": [{"formula": "Rh2Ir", "space_group": "Immm", "share_of_atoms": 0.375, "formation_energy_eV_per_atom": -0.025, "structure_is_from": "Alexandria"}, {"formula": "Ni", "share_of_atoms": 0.375}, {"formula": "NiIr", "space_group": "I4_1/amd", "share_of_atoms": 0.25, "formation_energy_eV_per_atom": -0.021, "structure_is_from": "Alexandria"}], "energy_above_that_mixture_meV_per_atom": 24}, "structure": {"cell": {"a": 3.627, "c": 7.465}, "sites": [["Ni", "2a", 0, 0, 0], ["Ni", "2c", 0, 0.5, 0.25], ["Rh", "2b", 0, 0, 0.5], ["Ir", "2d", 0, 0.5, 0.75]], "relaxed_in": "r²SCAN", "before_relaxation": {"source": "a calculated one from the Alexandria database", "space_group": "I-4m2", "cell": {"a": 3.667, "c": 7.537}, "sites": [["Ni", "2a", 0, 0, 0], ["Ni", "2c", 0, 0.5, 0.25], ["Rh", "2b", 0, 0, 0.5], ["Ir", "2d", 0, 0.5, 0.75]]}}, "notes_on_the_results": {"notes": ["Another structure of this formula, one built by analogy with a form of Mn₂RhIr, in space group Fm-3m, lies 109 meV per atom above the crystal.", "The magnetic order is undecided, since the lowest states are too close to rank with confidence. DFT often gives a metal weak moments that the real one lacks, so this one's may not be real."]}, "run_times": {"relaxation_and_ground_state": ["The learned potential PET-OMat, first guess at the structure, which DFT may not use (4 atoms): 8 s on 4 vCPUs (AMD EPYC).", "r²SCAN single point, 8 runs: from 8 s (4 atoms, 864 k-points, light settings) to 40 s (16 atoms, 216 k-points, spin-polarised, light settings) on 4 vCPUs, summing to 2.2 min.", "r²SCAN single point, 4 runs (8 atoms, spin-polarised): from 12 s (512 k-points, light settings) to 47 s (2,400 k-points) on 16 vCPUs (AMD EPYC), summing to 94 s.", "r²SCAN relaxation, 2 runs (4 atoms, 800 k-points, 5 steps): 14 s and 22 s (spin-polarised) on 4 vCPUs.", "r²SCAN relaxation, 4 runs: from 16 s (4 atoms, 4,800 k-points, 4 steps) to 57 s (8 atoms, 2,400 k-points, spin-polarised, 5 steps) on 16 vCPUs (AMD EPYC), summing to 2.1 min.", "r²SCAN single point, 2 runs (16 atoms, spin-polarised, light settings): 85 s (216 k-points) and 3.9 min (243 k-points) on 16 vCPUs (AMD EPYC).", "r²SCAN single point with band energies (8 atoms, 2,400 k-points, bands at 614 k-points, spin-polarised): 67 s on 16 vCPUs (AMD EPYC).", "r²SCAN single point with density of states (8 atoms, 192 k-points, 1,536-point k-mesh for the density of states, spin-polarised): 27 s on 16 vCPUs (AMD EPYC).", "r²SCAN+SOC single point with density of states (8 atoms, 192 k-points, 1,536-point k-mesh for the density of states): 62 s on 16 vCPUs (AMD EPYC).", "Together these used 3.3 vCPU-hours."]}}